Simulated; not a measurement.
{"formula": "Ni2PdSn", "space_group": "Fm-3m", "property": "Mössbauer parameters", "of": {"nucleus": "119Sn"}, "method": {"name": "r²SCAN", "program": "dft", "known_error": "In our tests its isomer shifts missed 27 measured ones by 0.12 mm/s on average, and its splittings were typically a quarter off, and too large for tin(II)."}, "notes": ["The parameters are for atoms at rest. Velocities are for the γ ray of 23.87 keV.", "The isomer shift is against CaSnO₃ or SnO₂, from the density at the nucleus by a straight line that is fitted to the measured shifts of 27 sites. How well it ranks similar crystals hasn't been tested.", "The values leave out spin–orbit coupling."], "structure": {"cell": {"a": 6.036}, "sites": [["Ni", "8c", 0.25, 0.25, 0.25], ["Pd", "4a", 0, 0, 0], ["Sn", "4b", 0.5, 0.5, 0.5]], "relaxed_in": "r²SCAN", "starting_structure": "a calculated one from the Alexandria database"}, "values": {"sites": {"Sn": {"isomer_shift_mm_per_s": 1.37, "quadrupole_splitting_mm_per_s": 0}}}, "ground_state": {"method": "r²SCAN", "program": "dft", "energy_above_hull_meV_per_atom": 87, "magnetic_order": "none"}, "notes_on_the_results": {"notes": ["By Löwdin's projections, Sn's valence shell holds 1.41 s and 3.06 p electrons. These counts move charge from anions to cations, so they compare only between sites with like neighbours, and to about 0.03 electron. In a few test crystals an s electron was worth about +3.6 mm/s of shift, and a p electron −0.4."]}, "run_times": {"this_property": ["r²SCAN single point with electric field gradients, 2 runs (4 atoms): 21 s (19×19×19 k-mesh) and 40 s (26×26×26 k-mesh) on 4 vCPUs (Intel Xeon).", "r²SCAN single point (4 atoms, 16×16×16 k-mesh): 15 s on 4 vCPUs (Intel Xeon).", "Together these used 5.1 vCPU-minutes."]}}